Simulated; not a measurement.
{"material": "amorphous LuScO₃ on 4H-SiC", "family": "amorphous insulators on GaN and silicon carbide", "design": {"channel": "4H-SiC", "host": "Lu", "guest": "Sc", "share": 0.5, "nitrogen": 0}, "what": "one periodic stack of amorphous LuScO₃ and 4H-SiC(0001), with two interfaces", "formula": "Lu19Sc19C120H24O69Si120", "method": "Quenched from the melt with the learned potential PET-MAD, and partly relaxed in r²SCAN with the channel's inner planes held. The barriers use this stack's line-up, HSE06 edges for the channel, and dielectric-dependent PBE0 edges for the vibrating glass. The channel is two mirrored halves, whose backs are capped with hydrogen and face each other across a gap.", "check_against_measurements": {"summary": "Barriers for holes were compared with 18 photoemission values from three groups, mostly of simple oxides on GaN. A change of insulator within one group's values was 0.63 eV off, against 1.03 eV for predicting no change, but among the metal oxides alone it was hardly better than predicting no change. Barriers for electrons failed the same check (1.6 eV off, no better than no change), and oxynitrides, the interface's own dipole and the other properties are unchecked.", "properties": {"barrier for holes": {"bar": "missed, with an error in a change of 0.63 eV, where 0.5 was allowed and predicting no change gives 1.03", "least_change_taken_as_resolved": "0.65 eV"}}, "failed": {"barrier for electrons": "an error in a change of 1.63 eV, against a bar of 0.50 and 1.60 for predicting no change"}}, "known_limit": "Against 12 measured cases on GaN and SiC, ten of this method's conduction edges were within about 0.8 eV, as often high as low. MgO's was about 3 eV too low, and that of an oxide of Al and Ti 1.5 eV too high. So a change in the barrier for electrons between insulators was no better than predicting none.", "caveats": ["By our own rule, a cell is partly crystallised if its cations' strongest Bragg peak is over half a perfect crystal's. Glassy ones have 0.15 to 0.4 of it, and some lie between.", "The hybrid's gaps of these glasses can miss those of real films by about 2 eV either way. Silica's is 9.9 eV against a measured 8.9 (Afanas'ev and Stesmans, 2000), and MgO's barriers on GaN are 2.3 eV for holes and 0.1 for electrons, against a measured 1.2 and 2.8 (Supardan and colleagues, 2019)."], "quench_ps": 13.8, "partly_crystallised": false, "strongest_bragg_peak_of_the_cations": 0.344, "barriers_ev": {"electrons": 0.861, "holes": 1.807}, "r2scan_gap_at_one_k_point_ev": 1.97, "largest_force_left_ev_angstrom": 0.086, "structure_from_learned_potential": {"lattice_angstrom": [[9.228, 5.328, 0.0], [-9.228, 5.328, 0.0], [0.0, 0.0, 44.037]], "sites_fractional": [["Si", 0.9984, 0.5032, 0.6241], ["Si", 0.1664, 0.8327, 0.621], ["Si", 0.9962, 0.0028, 0.6222], ["Si", 0.1653, 0.3352, 0.6243], ["Si", 0.3305, 0.6684, 0.6229], ["Si", 0.3285, 0.1645, 0.6208], ["Si", 0.4993, 0.4962, 0.6229], ["Si", 0.6599, 0.834, 0.6229], ["Si", 0.4967, 0.0031, 0.6221], ["Si", 0.6625, 0.333, 0.6227], ["Si", 0.8309, 0.6697, 0.6235], ["Si", 0.8249, 0.1657, 0.6219], ["C", 0.164, 0.6653, 0.6079], ["C", 0.3301, 0.9996, 0.6071], ["C", 0.163, 0.1687, 0.6082], ["C", 0.3327, 0.5005, 0.6094], ["C", 0.4958, 0.8343, 0.6081], ["C", 0.4969, 0.3315, 0.6076], ["C", 0.6636, 0.6672, 0.6091], ["C", 0.8289, 0.9996, 0.6082], ["C", 0.6631, 0.1687, 0.6074], ["C", 0.8313, 0.5019, 0.6093], ["C", 0.9982, 0.8354, 0.6088], ["C", 0.9975, 0.3344, 0.6099], ["Si", 0.1661, 0.666, 0.5651], ["Si", 0.333, 0.9998, 0.5647], ["Si", 0.1658, 0.1673, 0.5652], ["Si", 0.3332, 0.4999, 0.5658], ["Si", 0.4992, 0.8334, 0.5653], ["Si", 0.4997, 0.3331, 0.565], ["Si", 0.666, 0.6666, 0.5656], ["Si", 0.8325, 0.9998, 0.5652], ["Si", 0.6661, 0.1673, 0.5649], ["Si", 0.8332, 0.5004, 0.5658], ["Si", 0.9994, 0.8336, 0.5653], ["Si", 0.9998, 0.3338, 0.5659], ["C", 0.1667, 0.5, 0.551], ["C", 0.3333, 0.8333, 0.551], ["C", 0.1667, 1.0, 0.551], ["C", 0.3333, 0.3333, 0.551], ["C", 0.5, 0.6667, 0.551], ["C", 0.5, 0.1667, 0.551], ["C", 0.6667, 0.5, 0.551], ["C", 0.8333, 0.8333, 0.551], ["C", 0.6667, 1.0, 0.551], ["C", 0.8333, 0.3333, 0.551], ["C", 0.0, 0.6667, 0.551], ["C", 0.0, 0.1667, 0.551], ["Si", 0.1667, 0.5, 0.5079], ["Si", 0.3333, 0.8333, 0.5079], ["Si", 0.1667, 1.0, 0.5079], ["Si", 0.3333, 0.3333, 0.5079], ["Si", 0.5, 0.6667, 0.5079], ["Si", 0.5, 0.1667, 0.5079], ["Si", 0.6667, 0.5, 0.5079], ["Si", 0.8333, 0.8333, 0.5079], ["Si", 0.6667, 1.0, 0.5079], ["Si", 0.8333, 0.3333, 0.5079], ["Si", 0.0, 0.6667, 0.5079], ["Si", 0.0, 0.1667, 0.5079], ["C", 0.1667, 0.6667, 0.4936], ["C", 0.3333, 0.0, 0.4936], ["C", 0.1667, 0.1667, 0.4936], ["C", 0.3333, 0.5, 0.4936], ["C", 0.5, 0.8333, 0.4936], ["C", 0.5, 0.3333, 0.4936], ["C", 0.6667, 0.6667, 0.4936], ["C", 0.8333, 0.0, 0.4936], ["C", 0.6667, 0.1667, 0.4936], ["C", 0.8333, 0.5, 0.4936], ["C", 0.0, 0.8333, 0.4936], ["C", 0.0, 0.3333, 0.4936], ["Si", 0.1667, 0.6667, 0.4508], ["Si", 0.3333, 0.0, 0.4508], ["Si", 0.1667, 0.1667, 0.4508], ["Si", 0.3333, 0.5, 0.4508], ["Si", 0.5, 0.8333, 0.4508], ["Si", 0.5, 0.3333, 0.4508], ["Si", 0.6667, 0.6667, 0.4508], ["Si", 0.8333, 0.0, 0.4508], ["Si", 0.6667, 0.1667, 0.4508], ["Si", 0.8333, 0.5, 0.4508], ["Si", 0.0, 0.8333, 0.4508], ["Si", 0.0, 0.3333, 0.4508], ["C", 1.0, 0.5, 0.4366], ["C", 0.1667, 0.8333, 0.4366], ["C", 0.0, 0.0, 0.4366], ["C", 0.1667, 0.3333, 0.4366], ["C", 0.3333, 0.6667, 0.4366], ["C", 0.3333, 0.1667, 0.4366], ["C", 0.5, 0.5, 0.4366], ["C", 0.6667, 0.8333, 0.4366], ["C", 0.5, 1.0, 0.4366], ["C", 0.6667, 0.3333, 0.4366], ["C", 0.8333, 0.6667, 0.4366], ["C", 0.8333, 0.1667, 0.4366], ["Si", 1.0, 0.5, 0.3936], ["Si", 0.1667, 0.8333, 0.3936], ["Si", 0.0, 0.0, 0.3936], ["Si", 0.1667, 0.3333, 0.3936], ["Si", 0.3333, 0.6667, 0.3936], ["Si", 0.3333, 0.1667, 0.3936], ["Si", 0.5, 0.5, 0.3936], ["Si", 0.6667, 0.8333, 0.3936], ["Si", 0.5, 1.0, 0.3936], ["Si", 0.6667, 0.3333, 0.3936], ["Si", 0.8333, 0.6667, 0.3936], ["Si", 0.8333, 0.1667, 0.3936], ["C", 0.1667, 0.6667, 0.3793], ["C", 0.3333, 0.0, 0.3793], ["C", 0.1667, 0.1667, 0.3793], ["C", 0.3333, 0.5, 0.3793], ["C", 0.5, 0.8333, 0.3793], ["C", 0.5, 0.3333, 0.3793], ["C", 0.6667, 0.6667, 0.3793], ["C", 0.8333, 0.0, 0.3793], ["C", 0.6667, 0.1667, 0.3793], ["C", 0.8333, 0.5, 0.3793], ["C", 0.0, 0.8333, 0.3793], ["C", 0.0, 0.3333, 0.3793], ["H", 0.1667, 0.6667, 0.355], ["H", 0.3333, 0.0, 0.355], ["H", 0.1667, 0.1667, 0.355], ["H", 0.3333, 0.5, 0.355], ["H", 0.5, 0.8333, 0.355], ["H", 0.5, 0.3333, 0.355], ["H", 0.6667, 0.6667, 0.355], ["H", 0.8333, 0.0, 0.355], ["H", 0.6667, 0.1667, 0.355], ["H", 0.8333, 0.5, 0.355], ["H", 0.0, 0.8333, 0.355], ["H", 0.0, 0.3333, 0.355], ["Si", 0.9989, 0.5033, 0.9982], ["Si", 0.1633, 0.8327, 0.9987], ["Si", 0.9996, 0.0007, 0.9996], ["Si", 0.1645, 0.3362, 0.0002], ["Si", 0.3347, 0.6684, 0.9984], ["Si", 0.3337, 0.1675, 0.008], ["Si", 0.5, 0.5019, 0.9998], ["Si", 0.6729, 0.8339, 1.0], ["Si", 0.5026, 0.9994, 0.9987], ["Si", 0.6666, 0.3332, 0.9995], ["Si", 0.8307, 0.6654, 0.001], ["Si", 0.8292, 0.1672, 0.9992], ["C", 0.1671, 0.6678, 0.0132], ["C", 0.3337, 0.9992, 0.0133], ["C", 0.1665, 0.1685, 0.0141], ["C", 0.3326, 0.5013, 0.014], ["C", 0.5022, 0.8336, 0.0133], ["C", 0.501, 0.3347, 0.0144], ["C", 0.6657, 0.6657, 0.0151], ["C", 0.8352, 0.0036, 0.0142], ["C", 0.6638, 0.1666, 0.0143], ["C", 0.8321, 0.4991, 0.0141], ["C", 0.9988, 0.8338, 0.0143], ["C", 0.9974, 0.335, 0.0136], ["Si", 0.1663, 0.6662, 0.0565], ["Si", 0.3335, 0.9989, 0.0576], ["Si", 0.1659, 0.167, 0.058], ["Si", 0.3332, 0.5011, 0.0569], ["Si", 0.5006, 0.8332, 0.0566], ["Si", 0.501, 0.3342, 0.058], ["Si", 0.6664, 0.6669, 0.0574], ["Si", 0.8333, 0.0006, 0.057], ["Si", 0.6665, 0.1665, 0.057], ["Si", 0.8337, 0.4997, 0.057], ["Si", 0.9993, 0.8329, 0.057], ["Si", 0.9993, 0.3342, 0.0567], ["C", 0.1667, 0.5, 0.0713], ["C", 0.3333, 0.8333, 0.0713], ["C", 0.1667, 1.0, 0.0713], ["C", 0.3333, 0.3333, 0.0713], ["C", 0.5, 0.6667, 0.0713], ["C", 0.5, 0.1667, 0.0713], ["C", 0.6667, 0.5, 0.0713], ["C", 0.8333, 0.8333, 0.0713], ["C", 0.6667, 1.0, 0.0713], ["C", 0.8333, 0.3333, 0.0713], ["C", 0.0, 0.6667, 0.0713], ["C", 0.0, 0.1667, 0.0713], ["Si", 0.1667, 0.5, 0.1144], ["Si", 0.3333, 0.8333, 0.1144], ["Si", 0.1667, 1.0, 0.1144], ["Si", 0.3333, 0.3333, 0.1144], ["Si", 0.5, 0.6667, 0.1144], ["Si", 0.5, 0.1667, 0.1144], ["Si", 0.6667, 0.5, 0.1144], ["Si", 0.8333, 0.8333, 0.1144], ["Si", 0.6667, 1.0, 0.1144], ["Si", 0.8333, 0.3333, 0.1144], ["Si", 0.0, 0.6667, 0.1144], ["Si", 0.0, 0.1667, 0.1144], ["C", 0.1667, 0.6667, 0.1287], ["C", 0.3333, 0.0, 0.1287], ["C", 0.1667, 0.1667, 0.1287], ["C", 0.3333, 0.5, 0.1287], ["C", 0.5, 0.8333, 0.1287], ["C", 0.5, 0.3333, 0.1287], ["C", 0.6667, 0.6667, 0.1287], ["C", 0.8333, 0.0, 0.1287], ["C", 0.6667, 0.1667, 0.1287], ["C", 0.8333, 0.5, 0.1287], ["C", 0.0, 0.8333, 0.1287], ["C", 0.0, 0.3333, 0.1287], ["Si", 0.1667, 0.6667, 0.1715], ["Si", 0.3333, 0.0, 0.1715], ["Si", 0.1667, 0.1667, 0.1715], ["Si", 0.3333, 0.5, 0.1715], ["Si", 0.5, 0.8333, 0.1715], ["Si", 0.5, 0.3333, 0.1715], ["Si", 0.6667, 0.6667, 0.1715], ["Si", 0.8333, 0.0, 0.1715], ["Si", 0.6667, 0.1667, 0.1715], ["Si", 0.8333, 0.5, 0.1715], ["Si", 0.0, 0.8333, 0.1715], ["Si", 0.0, 0.3333, 0.1715], ["C", 1.0, 0.5, 0.1857], ["C", 0.1667, 0.8333, 0.1857], ["C", 0.0, 0.0, 0.1857], ["C", 0.1667, 0.3333, 0.1857], ["C", 0.3333, 0.6667, 0.1857], ["C", 0.3333, 0.1667, 0.1857], ["C", 0.5, 0.5, 0.1857], ["C", 0.6667, 0.8333, 0.1857], ["C", 0.5, 1.0, 0.1857], ["C", 0.6667, 0.3333, 0.1857], ["C", 0.8333, 0.6667, 0.1857], ["C", 0.8333, 0.1667, 0.1857], ["Si", 1.0, 0.5, 0.2287], ["Si", 0.1667, 0.8333, 0.2287], ["Si", 0.0, 0.0, 0.2287], ["Si", 0.1667, 0.3333, 0.2287], ["Si", 0.3333, 0.6667, 0.2287], ["Si", 0.3333, 0.1667, 0.2287], ["Si", 0.5, 0.5, 0.2287], ["Si", 0.6667, 0.8333, 0.2287], ["Si", 0.5, 1.0, 0.2287], ["Si", 0.6667, 0.3333, 0.2287], ["Si", 0.8333, 0.6667, 0.2287], ["Si", 0.8333, 0.1667, 0.2287], ["C", 0.1667, 0.6667, 0.243], ["C", 0.3333, 0.0, 0.243], ["C", 0.1667, 0.1667, 0.243], ["C", 0.3333, 0.5, 0.243], ["C", 0.5, 0.8333, 0.243], ["C", 0.5, 0.3333, 0.243], ["C", 0.6667, 0.6667, 0.243], ["C", 0.8333, 0.0, 0.243], ["C", 0.6667, 0.1667, 0.243], ["C", 0.8333, 0.5, 0.243], ["C", 0.0, 0.8333, 0.243], ["C", 0.0, 0.3333, 0.243], ["H", 0.1667, 0.6667, 0.2673], ["H", 0.3333, 0.0, 0.2673], ["H", 0.1667, 0.1667, 0.2673], ["H", 0.3333, 0.5, 0.2673], ["H", 0.5, 0.8333, 0.2673], ["H", 0.5, 0.3333, 0.2673], ["H", 0.6667, 0.6667, 0.2673], ["H", 0.8333, 0.0, 0.2673], ["H", 0.6667, 0.1667, 0.2673], ["H", 0.8333, 0.5, 0.2673], ["H", 0.0, 0.8333, 0.2673], ["H", 0.0, 0.3333, 0.2673], ["O", 0.1567, 0.3322, 0.9634], ["Lu", 0.1521, 0.9767, 0.6858], ["O", 0.6148, 0.8808, 0.8535], ["Sc", 0.7957, 0.5077, 0.9313], ["O", 0.1656, 0.3356, 0.6623], ["O", 0.1688, 0.5038, 0.9113], ["O", 0.9938, 0.5104, 0.9607], ["Lu", 0.8198, 0.0463, 0.7556], ["O", 0.5008, 0.0138, 0.6585], ["Sc", 0.4525, 0.314, 0.8728], ["O", 0.5004, 0.4798, 0.6604], ["O", 0.8819, 0.2588, 0.7801], ["O", 0.8118, 0.6664, 0.7231], ["O", 0.8108, 0.2079, 0.8498], ["Lu", 0.3675, 0.5273, 0.6893], ["O", 0.0636, 0.5455, 0.7901], ["O", 0.0551, 0.2114, 0.7325], ["O", 0.814, 0.1727, 0.9624], ["Lu", 0.2961, 0.607, 0.8714], ["Sc", 0.242, 0.2295, 0.7471], ["O", 0.3617, 0.8162, 0.9001], ["O", 0.2958, 0.3018, 0.8985], ["O", 0.4988, 0.1458, 0.771], ["Lu", 0.6063, 0.534, 0.745], ["O", 0.2891, 0.2185, 0.8374], ["O", 0.3788, 0.97, 0.8335], ["Lu", 0.336, 0.4589, 0.933], ["O", 0.001, 0.5174, 0.6617], ["O", 0.2573, 0.5814, 0.7232], ["Sc", 0.8884, 0.8401, 0.9373], ["O", 0.8296, 0.677, 0.6611], ["O", 0.1491, 0.674, 0.8582], ["O", 0.8629, 0.9212, 0.7877], ["O", 0.0053, 0.0054, 0.9631], ["O", 0.7696, 0.7012, 0.841], ["O", 0.6556, 0.0262, 0.9056], ["Sc", 0.9566, 0.3738, 0.8216], ["Sc", 0.0406, 0.9771, 0.8093], ["Lu", 0.7094, 0.2822, 0.755], ["O", 0.7488, 0.1598, 0.7211], ["O", 0.9799, 0.1706, 0.899], ["Sc", 0.6356, 0.1662, 0.9327], ["O", 0.3795, 0.6652, 0.8222], ["Lu", 0.6385, 0.7937, 0.8113], ["O", 0.2464, 0.3836, 0.7729], ["O", 0.4918, 0.5024, 0.8518], ["O", 0.9631, 0.6995, 0.9097], ["Lu", 0.9682, 0.6998, 0.8584], ["Sc", 0.4378, 0.7628, 0.7454], ["O", 0.821, 0.9646, 0.7102], ["Sc", 0.6844, 0.51, 0.8178], ["Lu", 0.2373, 0.7523, 0.8131], ["O", 0.6937, 0.8323, 0.9634], ["Lu", 0.8201, 0.5018, 0.6902], ["O", 0.7734, 0.8423, 0.9027], ["O", 0.1271, 0.8269, 0.7218], ["O", 0.6555, 0.3368, 0.66], ["O", 0.3099, 0.1201, 0.7165], ["Sc", 0.4005, 0.1382, 0.8112], ["O", 0.498, 0.4911, 0.9637], ["O", 0.5738, 0.3022, 0.834], ["Lu", 0.9793, 0.6706, 0.7596], ["O", 0.637, 0.3701, 0.7194], ["Sc", 0.334, 0.9815, 0.7452], ["O", 0.824, 0.661, 0.9637], ["Sc", 0.7277, 0.3151, 0.8687], ["O", 0.8071, 0.1548, 0.659], ["O", 0.6518, 0.8383, 0.6601], ["O", 0.9976, 0.011, 0.6604], ["O", 0.1659, 0.8371, 0.9624], ["O", 0.3411, 0.6716, 0.9609], ["Lu", 0.163, 0.698, 0.9286], ["O", 0.3998, 0.3886, 0.72], ["O", 0.8557, 0.4858, 0.8409], ["O", 0.662, 0.4823, 0.8952], ["O", 0.9816, 0.0278, 0.8488], ["O", 0.3193, 0.1546, 0.658], ["Sc", 0.8093, 0.0225, 0.8749], ["O", 0.7613, 0.4971, 0.776], ["Lu", 0.1715, 0.6809, 0.6935], ["Sc", 0.6426, 0.654, 0.8797], ["O", 0.1445, 0.3926, 0.8431], ["O", 0.0463, 0.7929, 0.8108], ["O", 0.5566, 0.6823, 0.7178], ["O", 0.5275, 0.1725, 0.8905], ["O", 0.1724, 0.8305, 0.6584], ["Sc", 0.1306, 0.2201, 0.8673], ["O", 0.2194, 0.0762, 0.7791], ["O", 0.4726, 0.6367, 0.9039], ["O", 0.6616, 0.3347, 0.9623], ["O", 0.9706, 0.5147, 0.7263], ["O", 0.3218, 0.6652, 0.6602], ["Sc", 0.6281, 0.0032, 0.6889], ["O", 0.4432, 0.9064, 0.7166], ["O", 0.6052, 0.8885, 0.7717], ["O", 0.5597, 0.5719, 0.7911], ["Lu", 0.5423, 0.8283, 0.9311], ["Sc", 0.7465, 0.7727, 0.6929], ["Lu", 0.9868, 0.3139, 0.9316], ["O", 0.8151, 0.3455, 0.9117], ["Lu", 0.9701, 0.172, 0.6876], ["O", 0.2879, 0.801, 0.7669], ["Sc", 0.4924, 0.9722, 0.8712], ["Lu", 0.0844, 0.4229, 0.7534], ["O", 0.5074, 0.9977, 0.9616], ["Sc", 0.4707, 0.289, 0.6889], ["Lu", 0.3415, 0.451, 0.815]]}, "structure_after_r2scan": {"lattice_angstrom": [[9.228, 5.328, 0.0], [-9.228, 5.328, 0.0], [0.0, 0.0, 44.037]], "sites_fractional": [["Si", 0.0004, 0.5018, 0.6234], ["Si", 0.1681, 0.8313, 0.6211], ["Si", 0.9988, 0.0013, 0.6223], ["Si", 0.1668, 0.3339, 0.6243], ["Si", 0.3333, 0.6672, 0.6229], ["Si", 0.3301, 0.1634, 0.6208], ["Si", 0.5017, 0.4952, 0.6226], ["Si", 0.6626, 0.8334, 0.6227], ["Si", 0.499, 0.0022, 0.6223], ["Si", 0.6651, 0.3318, 0.6222], ["Si", 0.8326, 0.668, 0.6229], ["Si", 0.8277, 0.1646, 0.6215], ["C", 0.1664, 0.6646, 0.6079], ["C", 0.3319, 0.9986, 0.6072], ["C", 0.1647, 0.1677, 0.6082], ["C", 0.3344, 0.4993, 0.6094], ["C", 0.498, 0.8337, 0.6082], ["C", 0.4985, 0.3301, 0.6075], ["C", 0.6654, 0.6665, 0.6089], ["C", 0.8315, 0.9987, 0.6082], ["C", 0.6651, 0.1674, 0.6072], ["C", 0.8331, 0.5008, 0.6089], ["C", 0.0001, 0.8341, 0.6087], ["C", 0.9993, 0.3335, 0.6096], ["Si", 0.1666, 0.6661, 0.5652], ["Si", 0.3333, 0.9996, 0.5648], ["Si", 0.1661, 0.1672, 0.5653], ["Si", 0.3334, 0.4996, 0.5658], ["Si", 0.4995, 0.8333, 0.5654], ["Si", 0.4998, 0.3327, 0.565], ["Si", 0.6663, 0.6666, 0.5656], ["Si", 0.8329, 0.9995, 0.5653], ["Si", 0.6662, 0.1669, 0.5649], ["Si", 0.8334, 0.5001, 0.5656], ["Si", 0.9998, 0.8335, 0.5654], ["Si", 0.0001, 0.3335, 0.5658], ["C", 0.1667, 0.5, 0.551], ["C", 0.3333, 0.8333, 0.551], ["C", 0.1667, 1.0, 0.551], ["C", 0.3333, 0.3333, 0.551], ["C", 0.5, 0.6667, 0.551], ["C", 0.5, 0.1667, 0.551], ["C", 0.6667, 0.5, 0.551], ["C", 0.8333, 0.8333, 0.551], ["C", 0.6667, 1.0, 0.551], ["C", 0.8333, 0.3333, 0.551], ["C", 0.0, 0.6667, 0.551], ["C", 0.0, 0.1667, 0.551], ["Si", 0.1667, 0.5, 0.5079], ["Si", 0.3333, 0.8333, 0.5079], ["Si", 0.1667, 1.0, 0.5079], ["Si", 0.3333, 0.3333, 0.5079], ["Si", 0.5, 0.6667, 0.5079], ["Si", 0.5, 0.1667, 0.5079], ["Si", 0.6667, 0.5, 0.5079], ["Si", 0.8333, 0.8333, 0.5079], ["Si", 0.6667, 1.0, 0.5079], ["Si", 0.8333, 0.3333, 0.5079], ["Si", 0.0, 0.6667, 0.5079], ["Si", 0.0, 0.1667, 0.5079], ["C", 0.1667, 0.6667, 0.4936], ["C", 0.3333, 0.0, 0.4936], ["C", 0.1667, 0.1667, 0.4936], ["C", 0.3333, 0.5, 0.4936], ["C", 0.5, 0.8333, 0.4936], ["C", 0.5, 0.3333, 0.4936], ["C", 0.6667, 0.6667, 0.4936], ["C", 0.8333, 0.0, 0.4936], ["C", 0.6667, 0.1667, 0.4936], ["C", 0.8333, 0.5, 0.4936], ["C", 0.0, 0.8333, 0.4936], ["C", 0.0, 0.3333, 0.4936], ["Si", 0.1667, 0.6667, 0.4508], ["Si", 0.3333, 0.0, 0.4508], ["Si", 0.1667, 0.1667, 0.4508], ["Si", 0.3333, 0.5, 0.4508], ["Si", 0.5, 0.8333, 0.4508], ["Si", 0.5, 0.3333, 0.4508], ["Si", 0.6667, 0.6667, 0.4508], ["Si", 0.8333, 0.0, 0.4508], ["Si", 0.6667, 0.1667, 0.4508], ["Si", 0.8333, 0.5, 0.4508], ["Si", 0.0, 0.8333, 0.4508], ["Si", 0.0, 0.3333, 0.4508], ["C", 1.0, 0.5, 0.4366], ["C", 0.1667, 0.8333, 0.4366], ["C", 0.0, 0.0, 0.4366], ["C", 0.1667, 0.3333, 0.4366], ["C", 0.3333, 0.6667, 0.4366], ["C", 0.3333, 0.1667, 0.4366], ["C", 0.5, 0.5, 0.4366], ["C", 0.6667, 0.8333, 0.4366], ["C", 0.5, 1.0, 0.4366], ["C", 0.6667, 0.3333, 0.4366], ["C", 0.8333, 0.6667, 0.4366], ["C", 0.8333, 0.1667, 0.4366], ["Si", 1.0, 0.5, 0.3936], ["Si", 0.1667, 0.8333, 0.3936], ["Si", 0.0, 0.0, 0.3936], ["Si", 0.1667, 0.3333, 0.3936], ["Si", 0.3333, 0.6667, 0.3936], ["Si", 0.3333, 0.1667, 0.3936], ["Si", 0.5, 0.5, 0.3936], ["Si", 0.6667, 0.8333, 0.3936], ["Si", 0.5, 1.0, 0.3936], ["Si", 0.6667, 0.3333, 0.3936], ["Si", 0.8333, 0.6667, 0.3936], ["Si", 0.8333, 0.1667, 0.3936], ["C", 0.1667, 0.6667, 0.3793], ["C", 0.3333, 0.0, 0.3793], ["C", 0.1667, 0.1667, 0.3793], ["C", 0.3333, 0.5, 0.3793], ["C", 0.5, 0.8333, 0.3793], ["C", 0.5, 0.3333, 0.3793], ["C", 0.6667, 0.6667, 0.3793], ["C", 0.8333, 0.0, 0.3793], ["C", 0.6667, 0.1667, 0.3793], ["C", 0.8333, 0.5, 0.3793], ["C", 0.0, 0.8333, 0.3793], ["C", 0.0, 0.3333, 0.3793], ["H", 0.1667, 0.6667, 0.355], ["H", 0.3333, 0.0, 0.355], ["H", 0.1667, 0.1667, 0.355], ["H", 0.3333, 0.5, 0.355], ["H", 0.5, 0.8333, 0.355], ["H", 0.5, 0.3333, 0.355], ["H", 0.6667, 0.6667, 0.355], ["H", 0.8333, 0.0, 0.355], ["H", 0.6667, 0.1667, 0.355], ["H", 0.8333, 0.5, 0.355], ["H", 0.0, 0.8333, 0.355], ["H", 0.0, 0.3333, 0.355], ["Si", 0.0008, 0.5014, 0.998], ["Si", 0.1619, 0.832, 0.9978], ["Si", 1.0, 0.0002, 0.9994], ["Si", 0.1676, 0.3354, 0.0002], ["Si", 0.3356, 0.668, 0.9989], ["Si", 0.334, 0.1669, 0.0077], ["Si", 0.5017, 0.5008, 0.0002], ["Si", 0.6733, 0.8331, 0.0006], ["Si", 0.5034, 0.9988, 0.9986], ["Si", 0.6677, 0.332, 0.999], ["Si", 0.8314, 0.6651, 1.0], ["Si", 0.8311, 0.1659, 0.9992], ["C", 0.1676, 0.668, 0.0129], ["C", 0.3332, 0.9978, 0.0126], ["C", 0.1671, 0.1675, 0.0144], ["C", 0.3343, 0.5012, 0.0141], ["C", 0.5024, 0.8334, 0.0137], ["C", 0.5022, 0.3331, 0.0145], ["C", 0.6673, 0.6646, 0.0151], ["C", 0.8363, 0.0032, 0.0144], ["C", 0.6653, 0.166, 0.014], ["C", 0.8335, 0.4989, 0.0134], ["C", 0.9989, 0.8329, 0.014], ["C", 0.9996, 0.3341, 0.0134], ["Si", 0.1661, 0.6663, 0.0562], ["Si", 0.3332, 0.9988, 0.0573], ["Si", 0.166, 0.1667, 0.0579], ["Si", 0.3335, 0.5011, 0.0569], ["Si", 0.5008, 0.8334, 0.0566], ["Si", 0.501, 0.3337, 0.0579], ["Si", 0.6668, 0.6665, 0.0573], ["Si", 0.8337, 0.0005, 0.0569], ["Si", 0.6667, 0.1663, 0.0568], ["Si", 0.8337, 0.4996, 0.0566], ["Si", 0.9991, 0.8325, 0.0567], ["Si", 0.9997, 0.334, 0.0565], ["C", 0.1667, 0.5, 0.0713], ["C", 0.3333, 0.8333, 0.0713], ["C", 0.1667, 1.0, 0.0713], ["C", 0.3333, 0.3333, 0.0713], ["C", 0.5, 0.6667, 0.0713], ["C", 0.5, 0.1667, 0.0713], ["C", 0.6667, 0.5, 0.0713], ["C", 0.8333, 0.8333, 0.0713], ["C", 0.6667, 1.0, 0.0713], ["C", 0.8333, 0.3333, 0.0713], ["C", 0.0, 0.6667, 0.0713], ["C", 0.0, 0.1667, 0.0713], ["Si", 0.1667, 0.5, 0.1144], ["Si", 0.3333, 0.8333, 0.1144], ["Si", 0.1667, 1.0, 0.1144], ["Si", 0.3333, 0.3333, 0.1144], ["Si", 0.5, 0.6667, 0.1144], ["Si", 0.5, 0.1667, 0.1144], ["Si", 0.6667, 0.5, 0.1144], ["Si", 0.8333, 0.8333, 0.1144], ["Si", 0.6667, 1.0, 0.1144], ["Si", 0.8333, 0.3333, 0.1144], ["Si", 0.0, 0.6667, 0.1144], ["Si", 0.0, 0.1667, 0.1144], ["C", 0.1667, 0.6667, 0.1287], ["C", 0.3333, 0.0, 0.1287], ["C", 0.1667, 0.1667, 0.1287], ["C", 0.3333, 0.5, 0.1287], ["C", 0.5, 0.8333, 0.1287], ["C", 0.5, 0.3333, 0.1287], ["C", 0.6667, 0.6667, 0.1287], ["C", 0.8333, 0.0, 0.1287], ["C", 0.6667, 0.1667, 0.1287], ["C", 0.8333, 0.5, 0.1287], ["C", 0.0, 0.8333, 0.1287], ["C", 0.0, 0.3333, 0.1287], ["Si", 0.1667, 0.6667, 0.1715], ["Si", 0.3333, 0.0, 0.1715], ["Si", 0.1667, 0.1667, 0.1715], ["Si", 0.3333, 0.5, 0.1715], ["Si", 0.5, 0.8333, 0.1715], ["Si", 0.5, 0.3333, 0.1715], ["Si", 0.6667, 0.6667, 0.1715], ["Si", 0.8333, 0.0, 0.1715], ["Si", 0.6667, 0.1667, 0.1715], ["Si", 0.8333, 0.5, 0.1715], ["Si", 0.0, 0.8333, 0.1715], ["Si", 0.0, 0.3333, 0.1715], ["C", 1.0, 0.5, 0.1857], ["C", 0.1667, 0.8333, 0.1857], ["C", 0.0, 0.0, 0.1857], ["C", 0.1667, 0.3333, 0.1857], ["C", 0.3333, 0.6667, 0.1857], ["C", 0.3333, 0.1667, 0.1857], ["C", 0.5, 0.5, 0.1857], ["C", 0.6667, 0.8333, 0.1857], ["C", 0.5, 1.0, 0.1857], ["C", 0.6667, 0.3333, 0.1857], ["C", 0.8333, 0.6667, 0.1857], ["C", 0.8333, 0.1667, 0.1857], ["Si", 1.0, 0.5, 0.2287], ["Si", 0.1667, 0.8333, 0.2287], ["Si", 0.0, 0.0, 0.2287], ["Si", 0.1667, 0.3333, 0.2287], ["Si", 0.3333, 0.6667, 0.2287], ["Si", 0.3333, 0.1667, 0.2287], ["Si", 0.5, 0.5, 0.2287], ["Si", 0.6667, 0.8333, 0.2287], ["Si", 0.5, 1.0, 0.2287], ["Si", 0.6667, 0.3333, 0.2287], ["Si", 0.8333, 0.6667, 0.2287], ["Si", 0.8333, 0.1667, 0.2287], ["C", 0.1667, 0.6667, 0.243], ["C", 0.3333, 0.0, 0.243], ["C", 0.1667, 0.1667, 0.243], ["C", 0.3333, 0.5, 0.243], ["C", 0.5, 0.8333, 0.243], ["C", 0.5, 0.3333, 0.243], ["C", 0.6667, 0.6667, 0.243], ["C", 0.8333, 0.0, 0.243], ["C", 0.6667, 0.1667, 0.243], ["C", 0.8333, 0.5, 0.243], ["C", 0.0, 0.8333, 0.243], ["C", 0.0, 0.3333, 0.243], ["H", 0.1667, 0.6667, 0.2673], ["H", 0.3333, 0.0, 0.2673], ["H", 0.1667, 0.1667, 0.2673], ["H", 0.3333, 0.5, 0.2673], ["H", 0.5, 0.8333, 0.2673], ["H", 0.5, 0.3333, 0.2673], ["H", 0.6667, 0.6667, 0.2673], ["H", 0.8333, 0.0, 0.2673], ["H", 0.6667, 0.1667, 0.2673], ["H", 0.8333, 0.5, 0.2673], ["H", 0.0, 0.8333, 0.2673], ["H", 0.0, 0.3333, 0.2673], ["O", 0.1667, 0.332, 0.9634], ["Lu", 0.1581, 0.9747, 0.6861], ["O", 0.6347, 0.8598, 0.8559], ["Sc", 0.8068, 0.5016, 0.9314], ["O", 0.1675, 0.3345, 0.6623], ["O", 0.184, 0.4947, 0.9105], ["O", 0.0006, 0.5054, 0.9602], ["Lu", 0.8337, 0.0361, 0.756], ["O", 0.5043, 0.0124, 0.6589], ["Sc", 0.473, 0.3133, 0.8733], ["O", 0.506, 0.478, 0.6599], ["O", 0.8979, 0.2508, 0.7796], ["O", 0.8228, 0.6627, 0.722], ["O", 0.826, 0.1963, 0.8497], ["Lu", 0.3702, 0.5176, 0.6889], ["O", 0.0829, 0.5376, 0.7897], ["O", 0.0705, 0.2015, 0.732], ["O", 0.8208, 0.1722, 0.9623], ["Lu", 0.3202, 0.6011, 0.8711], ["Sc", 0.2567, 0.2223, 0.747], ["O", 0.3736, 0.8105, 0.8995], ["O", 0.3116, 0.2833, 0.8999], ["O", 0.5233, 0.1446, 0.7708], ["Lu", 0.6192, 0.5288, 0.7443], ["O", 0.3094, 0.2144, 0.8368], ["O", 0.4054, 0.9644, 0.8329], ["Lu", 0.3469, 0.446, 0.9322], ["O", 0.0049, 0.515, 0.661], ["O", 0.2674, 0.5787, 0.7231], ["Sc", 0.9482, 0.84, 0.9358], ["O", 0.8318, 0.6717, 0.6605], ["O", 0.1667, 0.6634, 0.8569], ["O", 0.8856, 0.9197, 0.7883], ["O", 0.0124, 0.0058, 0.9629], ["O", 0.7809, 0.6861, 0.8406], ["O", 0.6721, 0.0162, 0.9066], ["Sc", 0.977, 0.3655, 0.8215], ["Sc", 0.064, 0.974, 0.8096], ["Lu", 0.7319, 0.2812, 0.7534], ["O", 0.7757, 0.1618, 0.7197], ["O", 0.9991, 0.1669, 0.8991], ["Sc", 0.6471, 0.1607, 0.9326], ["O", 0.4003, 0.6597, 0.8207], ["Lu", 0.6535, 0.7793, 0.8118], ["O", 0.2604, 0.3753, 0.773], ["O", 0.4865, 0.5012, 0.8562], ["O", 0.9855, 0.6867, 0.9089], ["Lu", 0.9868, 0.6921, 0.8578], ["Sc", 0.4512, 0.7582, 0.7449], ["O", 0.8313, 0.957, 0.7103], ["Sc", 0.7141, 0.5033, 0.816], ["Lu", 0.2585, 0.7468, 0.8128], ["O", 0.69, 0.8305, 0.9647], ["Lu", 0.8281, 0.4995, 0.6896], ["O", 0.8191, 0.8354, 0.9025], ["O", 0.141, 0.8238, 0.7216], ["O", 0.6619, 0.3355, 0.6595], ["O", 0.3266, 0.1151, 0.716], ["Sc", 0.424, 0.1336, 0.8111], ["O", 0.5029, 0.4871, 0.9642], ["O", 0.5924, 0.3038, 0.834], ["Lu", 0.0038, 0.6686, 0.7592], ["O", 0.6474, 0.3641, 0.719], ["Sc", 0.3528, 0.981, 0.7453], ["O", 0.8339, 0.6623, 0.9625], ["Sc", 0.7457, 0.3065, 0.8681], ["O", 0.8125, 0.1532, 0.6585], ["O", 0.6569, 0.8377, 0.6601], ["O", 0.0019, 0.0079, 0.6604], ["O", 0.1545, 0.8318, 0.9608], ["O", 0.3407, 0.6722, 0.9614], ["Lu", 0.1786, 0.6879, 0.929], ["O", 0.4101, 0.3825, 0.7195], ["O", 0.8762, 0.4772, 0.8403], ["O", 0.6759, 0.4772, 0.8948], ["O", 0.0053, 0.0164, 0.8502], ["O", 0.3215, 0.1531, 0.658], ["Sc", 0.8316, 0.0084, 0.877], ["O", 0.7853, 0.495, 0.7743], ["Lu", 0.1755, 0.6733, 0.6928], ["Sc", 0.6594, 0.6547, 0.8807], ["O", 0.1608, 0.3819, 0.8427], ["O", 0.065, 0.7868, 0.8107], ["O", 0.5638, 0.6738, 0.7174], ["O", 0.5462, 0.1645, 0.8894], ["O", 0.1735, 0.827, 0.6585], ["Sc", 0.1502, 0.2118, 0.8676], ["O", 0.2426, 0.0704, 0.779], ["O", 0.4917, 0.6364, 0.9067], ["O", 0.6664, 0.3309, 0.9616], ["O", 0.9834, 0.5087, 0.7253], ["O", 0.3275, 0.6613, 0.6603], ["Sc", 0.6375, 0.0012, 0.6877], ["O", 0.4663, 0.9105, 0.7177], ["O", 0.6214, 0.8733, 0.7717], ["O", 0.5762, 0.5563, 0.7917], ["Lu", 0.5436, 0.823, 0.9337], ["Sc", 0.752, 0.7671, 0.6923], ["Lu", 0.997, 0.3067, 0.9315], ["O", 0.8269, 0.3393, 0.9115], ["Lu", 0.9727, 0.1686, 0.6881], ["O", 0.2995, 0.7964, 0.7663], ["Sc", 0.5142, 0.9645, 0.8714], ["Lu", 0.0991, 0.4141, 0.753], ["O", 0.5082, 0.9963, 0.9613], ["Sc", 0.4799, 0.2831, 0.6881], ["Lu", 0.3587, 0.44, 0.8151]]}, "definitions": "The barrier for holes is the channel's valence edge less the insulator's, and that for electrons is the insulator's conduction edge less the channel's. By our own rule, the glass's valence edge passes over one filled level for every 20 anions, which in oxides usually puts it 0.2 to 0.7 eV under the highest, and with nitrogen can put it further. Its conduction edge passes over up to as many empty levels that are spread over fewer than ten atoms.", "run_times": ["r²SCAN and HSE06 on the channel's crystal (8 atoms): 8 s on 16 vCPUs (Intel Xeon).", "melt, quench and vibrations of the glass with PET-MAD, 6 runs (105 atoms): 1,645 to 2,265 s each on 4 vCPUs (AMD EPYC).", "r²SCAN relaxation of the glass in the DFT code, 6 runs (105 atoms): 235 to 772 s each on 16 vCPUs (AMD EPYC, Intel Xeon).", "levels of the glass in the DFT code, once with HSE06 and twice with dielectric-dependent PBE0, 6 runs (105 atoms): 438 to 767 s each on 16 vCPUs (AMD EPYC, Intel Xeon).", "melt and quench of the insulator on the channel with PET-MAD, 10 runs (275 atoms): 1,118 to 1,828 s each on 16 vCPUs (AMD EPYC).", "r²SCAN relaxation of the stack in the DFT code, 10 runs (371 atoms): 284 to 699 s each on 16 vCPUs (AMD EPYC, Intel Xeon)."]}